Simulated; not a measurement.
{"formula": "LiNb(PO4)2", "space_group": "C2/m", "property": "relaxed structure and formation energy", "method": {"name": "r²SCAN", "program": "dft", "known_error": "On oxides and halides in our tests, it missed measured formation enthalpies by 0.07 eV per atom and volumes by 1% on average. Its competing phases and elements may have used any of our builds. Put on one zero, their energies agreed within 0.13 meV per atom in nine of ten, but about one magnetic run in fifty ended in another state."}, "notes": ["The hull is built from a list of measured and predicted phases of these elements, in the same method. Most of those were relaxed by a learned potential and then loosely by DFT, which in a few left the potential's cell as it was.", "In our tests the cohesive energies of 22 transition metals missed by 0.4 eV per atom on average, and a compound carries its elements' errors in proportion.", "A label such as O1 counts that element's sites, in the structure's order.", "The formation energy is relative to bcc Li, bcc Nb, black P (measured enthalpies usually start from red P or else from white P, which lies higher) and O₂ molecules.", "In a wide-gap oxide of Ti, V, Nb, Ta, Mo or W, the gap in r²SCAN is typically 0 to 15% below the measured edge of absorption, by our tests."], "values": {"formation_energy_eV_per_atom": -2.55, "energy_above_hull_meV_per_atom": 46, "cohesive_energy_eV_per_atom": 5.68, "band_gap_eV": 3.31, "gap_is_direct": false, "least_direct_gap_eV": 3.39, "density_g_per_cm3": 2.39, "volume_Å3_per_atom": 16.76, "magnetic_order": "none", "dimensions_of_bonding": 3, "is_polar": false, "nearest_neighbours_Å": {"P–O": 1.48, "Li–O": 1.78, "Nb–O": 1.94}, "neighbours": {"Li": "2 O at 1.78 Å (180° apart)", "Nb": "6 O (2 at 1.94 and 4 at 1.98 Å) [NbO₆ octahedron]", "P": "4 O (1 at 1.48, 2 at 1.55 and 1 at 1.56 Å)", "O1": "1 P at 1.56 Å and 1 Nb at 1.94 Å (P–O–Nb 160°)", "O2": "1 P at 1.48 Å and 1 Li at 1.78 Å", "O3": "1 P at 1.55 Å and 1 Nb at 1.98 Å (P–O–Nb 148°)"}, "lowest_mixture_of_other_formulas": [{"formula": "NbO(PO4)", "space_group": "P2_1/c", "share_of_atoms": 0.583, "formation_energy_eV_per_atom": -2.694, "structure_is_from": "the Materials Project"}, {"formula": "LiPO3", "space_group": "P2/c", "share_of_atoms": 0.417, "formation_energy_eV_per_atom": -2.458}], "energy_above_that_mixture_meV_per_atom": 46}, "structure": {"cell": {"a": 8.688, "b": 5.276, "c": 9.185, "beta": 107.2}, "sites": [["Li", "2a", 0, 0, 0], ["Nb", "2c", 0, 0, 0.5], ["P", "4i", 0.2879, 0, 0.3099], ["O", "4i", 0.1864, 0, 0.4242], ["O", "4i", 0.1862, 0, 0.1492], ["O", "8j", 0.1008, 0.2647, 0.6501]], "relaxed_in": "r²SCAN", "before_relaxation": {"source": "a calculated one from the Alexandria database", "space_group": "C2/m", "cell": {"a": 8.819, "b": 5.326, "c": 9.02, "beta": 106.2}, "sites": [["Li", "2a", 0, 0, 0], ["Nb", "2c", 0, 0, 0.5], ["P", "4i", 0.29, 0, 0.3037], ["O", "4i", 0.1848, 0, 0.4184], ["O", "4i", 0.1942, 0, 0.1389], ["O", "8j", 0.1, 0.2656, 0.6539]]}}, "notes_on_the_results": {"notes": ["DFT reaches this structure both by itself and after a learned potential has taken the relaxation's first steps. No distortion of lower symmetry was looked for, except any that an order of spins or orbitals brings, so the crystal may be unstable against one.", "Through its 6 O, Nb shares corners with 6 P. Through its 4 O, P shares corners with 3 Nb. That count leaves out Li.", "Another structure of this formula, one from the Materials Project in space group Pmn2_1, lies 12 meV per atom above the crystal.", "No moments survive from a start with parallel spins.", "The band gap is indirect, from the zone-boundary point k = (1, 0, 0) to Γ. The least direct gap lies at Γ. Here k is in the reciprocal axes of the conventional cell."]}, "run_times": {"relaxation_and_ground_state": ["The learned potential PET-MAD, first guess at the structure, which DFT may not use (12 atoms): 9 s on 4 vCPUs (AMD EPYC).", "r²SCAN single point, 3 runs (12 atoms): from 15 s (63 k-points, spin-polarised) to 19 s (192 k-points) on 4 vCPUs (Intel Xeon), summing to 52 s.", "r²SCAN relaxation, 2 runs (12 atoms): 16 s (36 k-points, 5 steps) and 32 s (63 k-points, 13 steps) on 4 vCPUs (Intel Xeon).", "r²SCAN relaxation (12 atoms, 63 k-points, 2 steps): 5 s on 16 vCPUs (Intel Xeon).", "r²SCAN single point with band energies (12 atoms, 63 k-points, bands at 78 k-points): 10 s on 16 vCPUs (Intel Xeon).", "r²SCAN single point with band energies (12 atoms, 63 k-points, bands at 10 k-points): 10 s on 4 vCPUs (Intel Xeon).", "Together these used 12 vCPU-minutes."]}}